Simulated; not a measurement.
{"formula": "Zn3BeO4", "space_group": "Pmn2_1", "property": "orbital make-up of the electronic states", "method": {"name": "r²SCAN, with Löwdin's projections of the states", "program": "our DFT code", "known_error": "In our tests on 61 crystals, our DFT code and VASP agreed within 0.05 eV on a centre and 1 point on a share nine times in ten, but another choice of orbitals often changes a share by 10 to 60% of itself, and typically moves a centre by 0.1 eV, or by 0.3 for an early metal's d and 0.7 for a metal's p."}, "notes": ["Our DFT code projects the states on free atoms' orbitals, made orthogonal by Löwdin's method, and our own script averages over energy, so counts and shares are approximate.", "A shell's centre is the mean energy of the middle 80% of its filled states, over all its element's atoms, and its marks are the means around their 10% and 90% points. Its count includes its share of the bonds, so a formally empty shell has one too.", "What a shell has below the lowest energy that is counted, as in the 2s bands of N, O and F, is left out, so its count can be short.", "In our tests against measurement (in arXiv:1505.05245 and arXiv:2007.11150), r²SCAN put the d states of Zn and Cd 1.6 to 3.2 eV too high.", "Energies are from the valence-band top, and states are counted down to −12 eV, or −17 for Zn 3d. A shell may have gaps between its marks, so its centre is a mean and needn't be a level. Weight in a distant band can pull a mark far out, and the centre too.", "The shares of the highest filled and the lowest empty state are means over any states that are degenerate with them. Those within 0.3 eV can differ, since a flatter band nearby can outweigh that state.", "The remaining notes are on the crystal's structure and ground state.", "The gap of an oxide of Zn, Cd, In or tetravalent Sn in r²SCAN is often half the real one."], "caution": "Some of these results are doubtful; see the notes after them.", "structure": {"cell": {"a": 6.163, "b": 5.35, "c": 5.011}, "sites": [["Zn", "2a", 0, 0.1536, 0], ["Zn", "4b", 0.2476, 0.3283, 0.4979], ["Be", "2a", 0, 0.8273, 0.4966], ["O", "2a", 0, 0.1199, 0.6066], ["O", "2a", 0, 0.8229, 0.1689], ["O", "4b", 0.2231, 0.6817, 0.6047]], "relaxed_in": "r²SCAN", "starting_structure": "a calculated one from the Alexandria database"}, "values": {"filled_shells": {"Zn 3d": {"electrons_per_atom": 9.9, "centre_eV": -4.51, "lower_mark_eV": -5.7, "upper_mark_eV": -2.2}, "O 2p": {"electrons_per_atom": 5.3, "centre_eV": -2.98, "lower_mark_eV": -5.8, "upper_mark_eV": -0.7}}, "shares_within_0.3_eV_of_the_valence_band_top_percent": {"O 2p": 78, "Zn 3d": 21, "the rest": 2}, "shares_within_0.3_eV_of_the_conduction_band_bottom_percent": {"O 2p": 11, "the rest": 89}, "shares_of_the_highest_filled_state_percent": {"O 2p": 78, "Zn 3d": 20, "the rest": 1}, "shares_of_the_lowest_empty_state_percent": {"O 2p": 6, "the rest": 94}}, "ground_state": {"method": "r²SCAN", "program": "our DFT code", "energy_above_hull_meV_per_atom": 23, "magnetic_order": "none"}, "notes_on_the_results": {"notes": ["The rest of the states lies in shells that aren't named, such as most elements' outer s, or in no orbital, as between the atoms. At the conduction-band bottom it is so large that the named shells are a poor description. Most metals' empty p shells aren't projected on, so their neighbours' counts and shares take in part of that weight.", "The remaining notes are on the crystal's structure and ground state.", "Learned potentials relaxed some other structures of this formula and put them higher, and DFT didn't calculate them, so one may still be lower."]}, "run_times": {"this_property": ["Our DFT code, r²SCAN single point with density of states (16 atoms, 100 k-points, 1,089-point k-mesh for the density of states): 23 s on 16 vCPUs (AMD EPYC)."]}}